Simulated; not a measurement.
{"formula": "Pd5CuZn4", "space_group": "P4/mmm", "property": "plasma frequency and Fermi velocity", "method": {"name": "r²SCAN", "program": "The DFT code and BoltzTraP2 26.3.1", "known_error": "In our tests on 28 metals, its plasma frequencies missed the measured ones by 13% in the median and were mostly too high, most of all in the magnets Fe and FeSn, at 1.7 and 2.6 times the measured."}, "notes": ["BoltzTraP2 interpolated the bands from 6622 irreducible k-points. The sums over the Fermi surface are at 300 K, without spin–orbit coupling. The plasma frequency is Drude's, unscreened. All electrons are taken to have one mean free path λ, which isn't calculated. Correlations that make electrons heavier are left out."], "structure": {"cell": {"a": 3.064, "c": 14.655}, "sites": [["Pd", "1a", 0, 0, 0], ["Pd", "2g", 0, 0, 0.2011], ["Pd", "2g", 0, 0, 0.4011], ["Cu", "1d", 0.5, 0.5, 0.5], ["Zn", "2h", 0.5, 0.5, 0.1009], ["Zn", "2h", 0.5, 0.5, 0.3045]], "relaxed_in": "r²SCAN", "starting_structure": "a calculated one from the Alexandria database"}, "values": {"plasma_frequency_eV": 6.15, "rms_fermi_velocity_1e5_m_per_s": 8.44, "resistivity_times_mean_free_path_1e-16_ohm_m2": 11.7, "lowest_plasma_frequency_eV": 5.22, "highest_plasma_frequency_eV": 6.56, "resistivity_times_mean_free_path_along_best_axis_1e-16_ohm_m2": 9.82, "resistivity_times_mean_free_path_along_worst_axis_1e-16_ohm_m2": 18.6}, "ground_state": {"method": "r²SCAN", "program": "dft", "energy_above_hull_meV_per_atom": 12, "magnetic_order": "none"}, "notes_on_the_results": {"notes": ["The plasma frequency is 6.56 eV in the ab plane and 5.22 along c, with a root mean square of 6.15. On their own k-mesh, these sums have 0.28 states per eV and atom at the Fermi level.", "The resistivity times λ is 9.82 × 10⁻¹⁶ Ω m² in the ab plane and 18.6 along c, with a harmonic mean of 11.7."]}, "run_times": {"this_property": ["r²SCAN single point with band energies (10 atoms, 324 k-points, bands at 70 k-points): 21 s on 4 vCPUs (AMD EPYC).", "r²SCAN single point with band energies, 18 runs (10 atoms, 324 k-points): from 10 s (bands at 156 k-points) to 22 s (bands at 387 k-points) on 16 vCPUs (AMD EPYC), summing to 5.3 min.", "BoltzTraP2, band interpolation and Boltzmann transport, 5 runs (10 atoms, 10 bands): from 14 s (70 irreducible k-points) to 78 s (2,420 irreducible k-points) on 4 vCPUs (AMD EPYC), summing to 2.6 min.", "BoltzTraP2, band interpolation and Boltzmann transport (10 atoms, 10 bands, 6,622 irreducible k-points): 3.4 min on 32 vCPUs (AMD EPYC).", "Together these used 3.4 vCPU-hours."]}}